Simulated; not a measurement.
{"formula": "KNO3", "space_group": "Pnma", "property": "relaxed structure and ground state", "method": {"name": "revPBE+D3", "program": "dft", "in_general": "The crystal is relaxed with density functional theory in a plane-wave PAW code, using revPBE+D3, with spin. That is revPBE, a GGA functional, with the D3(BJ) correction for dispersion forces. DFT starts from a learned potential's guess (PET-MAD or PET-OMat) where that lies near the starting structure, and from the starting structure too where the guess goes far. A few collinear magnetic orders are tried wherever a moment survives, and the relaxation keeps the starting symmetry unless such an order lowers it. All this is at 0 K, for perfectly ordered crystals, without zero-point energy, spin–orbit coupling or a Hubbard U."}, "values": {"volume_Å3_per_atom": 16.66, "density_g_per_cm3": 2.01, "formation_energy_eV_per_atom": -1.017, "band_gap_eV": 3.06, "least_direct_gap_eV": 3.06, "magnetic_order": "none"}, "structure": {"cell": {"a": 6.486, "b": 5.526, "c": 9.299}, "sites": [["K", "4c", 0.2446, 0.25, 0.0834], ["N", "4c", 0.0913, 0.25, 0.7445], ["O", "4c", 0.0958, 0.25, 0.6083], ["O", "8d", 0.0913, 0.0513, 0.8128]], "relaxed_in": "revPBE+D3", "starting_structure": "a measured one from the Crystallography Open Database", "before_relaxation": {"space_group": "Pnma", "cell": {"a": 6.431, "b": 5.414, "c": 9.166}, "sites": [["K", "4c", 0.2432, 0.25, 0.0834], ["N", "4c", 0.0848, 0.25, 0.7452], ["O", "4c", 0.0893, 0.25, 0.6098], ["O", "8d", 0.0849, 0.0508, 0.8134]]}}, "measured": ["Measured at 298 K: a = 6.431 Å, b = 5.414 Å and c = 9.166 Å (Nimmo and Lucas, Journal of Physics C Solid State Physics, 1973; COD 9012754). The relaxed volume is 4.4% larger. In the measured cell, the relaxed fractional coordinates put every atom within 0.05 Å of its measured place."], "notes_on_the_results": {"notes": ["Relaxed KNO₃: space group Pnma, 20 atoms in the primitive cell, 16.66 Å³ per atom, 2.01 g/cm³", "Neighbours: K has 9 O at 2.89 to 2.96 Å. N has 3 O at 1.27 Å. O1 has 1 N at 1.27 Å and 3 K (1 at 2.89 and 2 at 2.96 Å). O2 has 1 N at 1.27 Å and 3 K (2 at 2.91 and 1 at 2.92 Å). The shortest K–N distance is 3.30 Å.", "Formation energy: −1.017 eV per atom, from bcc K (space group Im-3m), N₂ molecules and O₂ molecules.", "Magnetism: no moments survive from a start with parallel spins.", "Band gap (revPBE+D3): 3.06 eV, direct, at Γ. The valence bands are as high at a point near k = (0.3, 0, 0), to within 0.01 eV. Here k is in the reciprocal axes of the conventional cell."]}, "run_times": {"this_calculation": ["revPBE+D3 single point, 2 runs (20 atoms): 8 s (36 k-points, spin-polarised) and 9 s (120 k-points) on 4 vCPUs (AMD EPYC).", "revPBE+D3 relaxation (20 atoms, 36 k-points, 8 steps): 10 s on 4 vCPUs (AMD EPYC).", "revPBE+D3 single point with band energies (20 atoms, 36 k-points, bands at 73 k-points): 7 s on 16 vCPUs (AMD EPYC).", "revPBE+D3 single point with band energies (20 atoms, 36 k-points, bands at 11 k-points): 5 s on 4 vCPUs (AMD EPYC).", "s-dftd3, D3 dispersion energies at several volumes (20 atoms): 1 s on 4 vCPUs (AMD EPYC).", "Together these used 4.1 vCPU-minutes."]}}